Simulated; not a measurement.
{"formula": "WCr2", "space_group": "Fd-3m", "property": "orbital make-up of the electronic states", "method": {"name": "r²SCAN, with Löwdin's projections of the states", "program": "our DFT code", "known_error": "In our tests on 61 crystals, our DFT code and VASP agreed within 0.05 eV on a centre and 1 point on a share nine times in ten, but another choice of orbitals often changes a share by 10 to 60% of itself, and typically moves a centre by 0.1 eV, or by 0.3 for an early metal's d and 0.7 for a metal's p."}, "notes": ["Our DFT code projects the states on free atoms' orbitals, made orthogonal by Löwdin's method, and our own script averages over energy, so counts and shares are approximate.", "A shell's centre is the mean energy of the middle 80% of its filled states, over all its element's atoms, and its marks are the means around their 10% and 90% points. Its count includes its share of the bonds, so a formally empty shell has one too.", "Energies are from the Fermi level, and states are counted down to −17 eV. A shell may have gaps between its marks, so its centre is a mean and needn't be a level. Weight in a distant band can pull a mark far out, and the centre too.", "Densities of states are of both spins, and are converged to about 5%, except beside narrow peaks and in dips. Those at the Fermi level are averaged over about 0.1 eV, so beside a steep edge they take in its tail.", "The rest of the states lies in shells that aren't named, such as most elements' outer s, or in no orbital, as between the atoms. Most metals' empty p shells aren't projected on, so their neighbours' counts and shares take in part of that weight.", "These states are calculated without spin–orbit coupling, which would split W 5d.", "The remaining notes are on the crystal's structure and ground state.", "r²SCAN puts the magnetic metals Cr, Fe and Co too low in energy beside many of their compounds, so one that has been made can seem unstable, most of all where that element is among its competing phases."], "values": {"filled_shells": {"W 5d": {"electrons_per_atom": 4.9, "centre_eV": -2.78, "lower_mark_eV": -4.8, "upper_mark_eV": -0.7}, "Cr 3d": {"electrons_per_atom": 5.2, "centre_eV": -2.34, "lower_mark_eV": -4.5, "upper_mark_eV": -0.5}}, "states_at_the_fermi_level_per_eV_per_atom": 1.34, "mean_states_per_eV_per_atom_in_ranges_from_the_fermi_level": {"−1.5 to 0 eV": 0.8, "−0.3 to 0 eV": 1.4, "0 to 0.3 eV": 1.2, "0 to 1.5 eV": 1.14}, "shares_at_the_fermi_level_percent": {"Cr 3d": 58, "W 5d": 36, "the rest": 6}, "states_at_the_fermi_level_per_eV_per_atom_of_its_element": {"W 5d": 1.43, "Cr 3d": 1.17}}, "structure": {"origin_choice": 2, "cell": {"a": 6.765}, "sites": [["W", "8a", 0.125, 0.125, 0.125], ["Cr", "16d", 0.5, 0.5, 0.5]], "relaxed_in": "r²SCAN", "starting_structure": "a calculated one from the Open Quantum Materials Database"}, "ground_state": {"method": "r²SCAN", "program": "our DFT code", "energy_above_hull_meV_per_atom": 268, "magnetic_order": "none"}, "notes_on_the_results": {"notes": ["Within 1.5 eV of the Fermi level the density of states, per eV and atom and averaged over about 0.1 eV, is highest (1.84) at +1.30 eV. Within 1.5 eV of the Fermi level it is lowest (0.30) at −1.15 eV."]}, "run_times": {"this_property": ["Our DFT code, r²SCAN single point with density of states (6 atoms, 9×9×9 k-mesh, 17×17×17 k-mesh for the density of states): 14 s on 4 vCPUs (AMD EPYC)."]}}